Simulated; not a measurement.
{"formula": "MgNiRuSi", "space_group": "F-43m", "property": "orbital make-up of the electronic states", "method": {"name": "r²SCAN, with Löwdin's projections of the states", "program": "our DFT code", "known_error": "In our tests on 61 crystals, our DFT code and VASP agreed within 0.05 eV on a centre and 1 point on a share nine times in ten, but another choice of orbitals often changes a share by 10 to 60% of itself, and typically moves a centre by 0.1 eV, or by 0.3 for an early metal's d and 0.7 for a metal's p."}, "notes": ["Our DFT code projects the states on free atoms' orbitals, made orthogonal by Löwdin's method, and our own script averages over energy, so counts and shares are approximate.", "A shell's centre is the mean energy of the middle 80% of its filled states, over all its element's atoms, and its marks are the means around their 10% and 90% points. Its count includes its share of the bonds, so a formally empty shell has one too.", "Energies are from the Fermi level, and states are counted down to −12 eV, or −17 for Si 3p. A shell may have gaps between its marks, so its centre is a mean and needn't be a level. Weight in a distant band can pull a mark far out, and the centre too.", "Densities of states are of both spins, and are converged to about 5%, except beside narrow peaks and in dips. Those at the Fermi level are averaged over about 0.1 eV, so beside a steep edge they take in its tail.", "The rest of the states lies in shells that aren't named, such as most elements' outer s, or in no orbital, as between the atoms. Most metals' empty p shells aren't projected on, so their neighbours' counts and shares take in part of that weight."], "values": {"filled_shells": {"Ni 3d": {"electrons_per_atom": 9.0, "centre_eV": -2.56, "lower_mark_eV": -4.2, "upper_mark_eV": -1.6}, "Ru 4d": {"electrons_per_atom": 7.9, "centre_eV": -2.89, "lower_mark_eV": -5.6, "upper_mark_eV": -1.2}, "Si 3p": {"electrons_per_atom": 3.1, "centre_eV": -4.9, "lower_mark_eV": -6.8, "upper_mark_eV": -2.2}}, "states_at_the_fermi_level_per_eV_per_atom": 0.41, "mean_states_per_eV_per_atom_in_ranges_from_the_fermi_level": {"−1.5 to 0 eV": 0.42, "−0.3 to 0 eV": 0.29, "0 to 0.3 eV": 0.49, "0 to 1.5 eV": 0.46}, "shares_at_the_fermi_level_percent": {"Ru 4d": 41, "Ni 3d": 33, "Si 3p": 15, "the rest": 12}, "states_at_the_fermi_level_per_eV_per_atom_of_its_element": {"Ni 3d": 0.54, "Ru 4d": 0.68, "Si 3p": 0.24}}, "structure": {"cell": {"a": 5.837}, "sites": [["Mg", "4a", 0, 0, 0], ["Ni", "4c", 0.25, 0.25, 0.25], ["Ru", "4d", 0.75, 0.75, 0.75], ["Si", "4b", 0.5, 0.5, 0.5]], "relaxed_in": "r²SCAN", "starting_structure": "a calculated one from the Open Quantum Materials Database"}, "ground_state": {"method": "r²SCAN", "program": "our DFT code", "energy_above_hull_meV_per_atom": 95, "magnetic_order": "none"}, "notes_on_the_results": {"notes": ["Within 1.5 eV of the Fermi level the density of states, per eV and atom and averaged over about 0.1 eV, is highest (1.22) at −1.45 eV. Within 1.5 eV of the Fermi level it is lowest (0.14) at −0.35 eV."]}, "run_times": {"this_property": ["Our DFT code, r²SCAN single point with density of states (4 atoms, 11×11×11 k-mesh, 19×19×19 k-mesh for the density of states): 28 s on 4 vCPUs (Intel Xeon)."]}}